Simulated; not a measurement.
{"formula": "YMoN3", "space_group": "P2_1/m", "property": "lattice thermal conductivity", "of": {"temperature_K": 300}, "method": {"name": "the phonons' Boltzmann equation with three-phonon, four-phonon and isotope scattering, and wave-like tunnelling between branches, on forces from r²SCAN", "program": "The DFT code, phono3py 4.13 and FourPhonon 1.3, with our own scripts for the force constants", "known_error": "In our test of r²SCAN near 300 K on 44 crystals that are bonded in three dimensions, it lay typically 13% above single crystals' measured values and 50% above polycrystals', and one in ten was off by a factor of 2."}, "notes": ["The conductivity is a mean over directions, for the perfect lattice as it is at 0 K, whether or not that survives to this temperature.", "The force constants were fitted to the forces in 142 randomly displaced supercells, with Born charges found by perturbation theory with r²SCAN.", "The strongest bonds set the cubic forces' share, which says little of a loosely held atom.", "The carriers' medians are weighted by the heat that each mode carries, and that of the free path needn't be the product of the other two. These medians follow whichever modes still carry the heat, so more scattering can raise them.", "The carriers' speed along a direction is only its part that way, and the figures that name no direction are of the mean.", "Branches are counted from the lowest at each wavevector.", "The phonons' mesh has 945 wavevectors, and a listed mode's share of the heat is that of all its equivalent wavevectors together. The modes nearest Γ also stand for the longer waves that the mesh misses, so their shares, and those of the lowest frequencies, depend on the mesh.", "Tunnelling between branches is in the conductivity, and is left out of the shares of the heat and of the medians.", "The grains' walls are taken to scatter every phonon. The values by axis within one grain include tunnelling.", "The crystal is taken as perfectly ordered, and any mixing of its elements on one kind of site, as in a solid solution, would usually lower the conductivity, and greatly if their masses differ widely.", "An element's sites are numbered in the order in which the structure lists them.", "Wavevectors q are in the reciprocal axes of the conventional cell.", "The remaining notes are on the crystal's structure and ground state.", "The gap in r²SCAN is typically 20 to 30% too narrow, by our tests."], "structure": {"cell": {"a": 5.565, "b": 3.661, "c": 8.011, "beta": 109.86}, "sites": [["Y", "2e", 0.2186, 0.25, 0.1839], ["Mo", "2e", 0.1603, 0.25, 0.6749], ["N", "2e", 0.0766, 0.25, 0.8789], ["N", "2e", 0.497, 0.25, 0.7317], ["N", "2e", 0.9938, 0.25, 0.3905]], "relaxed_in": "r²SCAN", "starting_structure": "a calculated one from the Alexandria database"}, "values": {"conductivity_W_per_m_K": 15, "conductivity_by_axis_W_per_m_K": {"a": 11, "b": 22, "c": 10}, "principal_conductivities_W_per_m_K": [10, 12, 22], "isotopically_pure_conductivity_W_per_m_K": 15, "conductivity_in_100_nm_grains_W_per_m_K": 8.3, "conductivity_by_axis_within_one_100_nm_grain_W_per_m_K": {"a": 6.3, "b": 14, "c": 5.0}, "frequency_below_which_heat_is_carried_in_100_nm_grains_cm-1": {"50%": 100, "90%": 207}, "percent_of_heat_by_the_lowest_three_branches_in_100_nm_grains": 61, "lattice_thermal_diffusivity_mm2_per_s": 7.4, "isochoric_heat_capacity_MJ_per_m3_K": 1.98, "heat_carriers": {"median_free_path_nm": 59, "median_speed_km_per_s": 3.2, "median_lifetime_ps": 16, "percent_of_heat_capacity_that_carries_half_the_heat": 1.5}, "heat_carriers_along_the_best_direction": {"median_speed_km_per_s": 2.8, "median_lifetime_ps": 13, "percent_of_heat_capacity_that_carries_half_the_heat": 1.5}, "heat_carriers_along_the_worst_direction": {"median_speed_km_per_s": 2.4, "median_lifetime_ps": 26, "percent_of_heat_capacity_that_carries_half_the_heat": 0.44}, "frequency_below_which_heat_is_carried_cm-1": {"50%": 69, "90%": 161}, "percent_of_heat_by_frequency_cm-1": {"0 to 25": 8, "25 to 50": 26, "50 to 75": 19, "75 to 100": 15, "100 to 125": 12, "125 to 150": 7, "150 to 175": 4, "175 to 200": 2, "200 to 225": 1, "225 to 250": 1, "over 250": 4}, "percent_of_heat_by_branch": {"1": 30, "2": 30, "3": 15, "4": 5, "5": 8, "6": 2, "7 to 30": 10}, "modes_that_carry_the_most_heat": [{"branch": 2, "at": "q = (0, 0, 1/7)", "equivalent_wavevectors": 2, "frequency_cm-1": 25, "speed_km_per_s": 3.8, "lifetime_ps": 300, "percent_of_heat": 3.1}, {"branch": 2, "at": "q = (0, 1/15, 0)", "equivalent_wavevectors": 2, "frequency_cm-1": 25, "speed_km_per_s": 4.2, "lifetime_ps": 210, "percent_of_heat": 2.5}, {"branch": 1, "at": "q = (1/9, 1/15, 0)", "equivalent_wavevectors": 4, "frequency_cm-1": 30, "speed_km_per_s": 3.7, "lifetime_ps": 130, "percent_of_heat": 2.3}, {"branch": 1, "at": "q = (0, 0, 1/7)", "equivalent_wavevectors": 2, "frequency_cm-1": 19, "speed_km_per_s": 3.2, "lifetime_ps": 280, "percent_of_heat": 2.0}, {"branch": 2, "at": "q = (1/9, 1/15, 0)", "equivalent_wavevectors": 4, "frequency_cm-1": 32, "speed_km_per_s": 3.6, "lifetime_ps": 94, "percent_of_heat": 1.5}, {"branch": 3, "at": "q = (0, 1/15, 1/7)", "equivalent_wavevectors": 4, "frequency_cm-1": 61, "speed_km_per_s": 6.7, "lifetime_ps": 28, "percent_of_heat": 1.5}, {"branch": 2, "at": "q = (1/9, 1/15, −1/7)", "equivalent_wavevectors": 4, "frequency_cm-1": 34, "speed_km_per_s": 3.5, "lifetime_ps": 86, "percent_of_heat": 1.4}, {"branch": 1, "at": "q = (1/9, 0, 0)", "equivalent_wavevectors": 2, "frequency_cm-1": 17, "speed_km_per_s": 2.4, "lifetime_ps": 280, "percent_of_heat": 1.3}], "heat_capacity_weighted_anharmonic_linewidth_percent_of_frequency": 1.3, "cubic_forces_at_classical_thermal_displacements_percent_of_harmonic": 13, "four_phonon_percent_of_heat_carrying_phonons_scattering": 3, "tunnelling_percent_of_conductivity": 1}, "ground_state": {"method": "r²SCAN", "program": "dft", "energy_above_hull_meV_per_atom": 17, "magnetic_order": "none"}, "notes_on_the_results": {"notes": ["The direction of the lowest principal value lies 16° from c.", "The conductivity would be 4% higher without four-phonon scattering, and 2% lower in the relaxation-time approximation.", "Our own correction for the longest sound waves, which phono3py's mesh samples poorly, gives 12% of the conductivity.", "By the fitted force constants, the lowest optical mode at Γ is 84 cm⁻¹, moving the atoms mostly along a, with 40% of its kinetic energy on Y, 34% on Mo and 25% on N (12% on N2); and the lowest mode of the waves that double the cell, at q = (1/2, 0, 0), is 48 cm⁻¹, moving the atoms mostly along c, with 56% of its kinetic energy on Y, 29% on Mo and 15% on N. A mode can be low because its atoms are heavy, so these shares needn't show which atom is held most loosely.", "A separate calculation of its harmonic spectrum, by frozen waves, found no imaginary mode at its own wavevectors.", "The remaining notes are on the crystal's structure and ground state.", "The crystal lies 17 meV per atom above another structure of this formula, one from the Materials Project in space group C2/c."]}, "run_times": {"this_property": ["Drawing of randomly displaced supercells: 1 s on 4 vCPUs (AMD EPYC).", "r²SCAN single point, 90 runs: from 6 s (40 atoms, 12 k-points) to 17 s (50 atoms, 12 k-points) on 16 vCPUs, summing to 17 min.", "r²SCAN single point, 56 runs: from 15 s (30 atoms, 10 k-points) to 39 s (40 atoms, 10 k-points) on 4 vCPUs, summing to 19 min.", "r²SCAN DFPT permittivity and Born charges with their ground state (10 atoms, 96 k-points, further k-points of its own for the field's response): 21 s on 16 vCPUs (AMD EPYC).", "phono3py and FourPhonon, phonon Boltzmann transport with three-phonon scattering and randomly sampled four-phonon processes, after a fit of force constants to given forces (10 atoms, 945 three-phonon q-points): 5.7 min on 16 vCPUs (AMD EPYC).", "Together these used 7.4 vCPU-hours."]}}